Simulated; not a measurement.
{"formula": "Zn2Ti3O8", "space_group": "C2/m", "property": "infrared spectrum", "method": {"name": "r²SCAN, from the harmonic vibrations at Γ and the Born charges", "program": "dft", "known_error": "In our tests of r²SCAN on 200 measured infrared and Raman lines of 41 crystals, half of the frequencies were within 1.6% and nine in ten within 7%, soft ones worst, but no intensity was compared with a measurement."}, "notes": ["By symmetry, the optical modes are 10Ag + 8Bg, seen in Raman spectra alone; and 7Au + 11Bu, seen in infrared spectra alone.", "Only a few kinds of bond are examined in naming a mode's motion, so it may also stretch others.", "The lines are at their harmonic, transverse frequencies. Stability away from Γ wasn't calculated. Intensities are areas, averaged over directions and for a mole of the formula as it's written. A relative one has the largest as 100, and is null where symmetry forbids the line. Brackets give the direction of the field that is absorbed. Only the main shares of the kinetic energy are given.", "The remaining notes are on the crystal's structure and ground state.", "The gap in r²SCAN is typically 20 to 30% too narrow, by our tests."], "caution": "Some of these results are doubtful; see the notes after them.", "values": {"infrared_active_lines": 18, "strongest_line_cm-1": 204, "its_intensity_km_per_mol": 4791, "total_intensity_km_per_mol": 17163, "highest_polar_longitudinal_frequency_cm-1": 751, "lines": [{"frequency_cm-1": 69, "symmetry": "Bu (⊥ b)", "relative_intensity": 24, "raman_active": false, "kinetic_energy": "Ti 90%"}, {"frequency_cm-1": 80, "symmetry": "Bg", "relative_intensity": null, "raman_active": true, "kinetic_energy": "Ti 71%, Zn 25%"}, {"frequency_cm-1": 135, "symmetry": "Ag", "relative_intensity": null, "raman_active": true, "kinetic_energy": "Zn 93%"}, {"frequency_cm-1": 152, "symmetry": "Bg", "relative_intensity": null, "raman_active": true, "kinetic_energy": "Zn 53%, Ti 29%, O 19%"}, {"frequency_cm-1": 155, "symmetry": "Au (∥ b)", "relative_intensity": 5, "raman_active": false, "kinetic_energy": "Ti 62%, Zn 33%"}, {"frequency_cm-1": 165, "symmetry": "Bu (⊥ b)", "relative_intensity": 9, "raman_active": false, "kinetic_energy": "Zn 55%, O 32%"}, {"frequency_cm-1": 191, "symmetry": "Ag", "relative_intensity": null, "raman_active": true, "kinetic_energy": "Zn 90%"}, {"frequency_cm-1": 204, "symmetry": "Bu (⊥ b)", "relative_intensity": 100, "raman_active": false, "kinetic_energy": "O 67%, Ti 24%", "motion": "stretches Ti–O"}, {"frequency_cm-1": 211, "symmetry": "Bg", "relative_intensity": null, "raman_active": true, "kinetic_energy": "O 65%, Ti 35%"}, {"frequency_cm-1": 215, "symmetry": "Bu (⊥ b)", "relative_intensity": 2, "raman_active": false, "kinetic_energy": "Zn 43%, Ti 31%, O 26%"}, {"frequency_cm-1": 258, "symmetry": "Au (∥ b)", "relative_intensity": 82, "raman_active": false, "kinetic_energy": "O 64%, Zn 23%", "motion": "stretches Ti–O"}, {"frequency_cm-1": 290, "symmetry": "Ag", "relative_intensity": null, "raman_active": true, "kinetic_energy": "O 87%"}, {"frequency_cm-1": 294, "symmetry": "Au (∥ b)", "relative_intensity": 30, "raman_active": false, "kinetic_energy": "O 52%, Ti 46%"}, {"frequency_cm-1": 339, "symmetry": "Bg", "relative_intensity": null, "raman_active": true, "kinetic_energy": "O 45%, Ti 38%, Zn 17%"}, {"frequency_cm-1": 348, "symmetry": "Bu (⊥ b)", "relative_intensity": 7, "raman_active": false, "kinetic_energy": "O 80%, Ti 16%", "motion": "stretches Ti–O"}, {"frequency_cm-1": 361, "symmetry": "Au (∥ b)", "relative_intensity": 9, "raman_active": false, "kinetic_energy": "O 63%, Ti 28%"}, {"frequency_cm-1": 370, "symmetry": "Bu (⊥ b)", "relative_intensity": 0, "raman_active": false, "kinetic_energy": "O 61%, Ti 26%"}, {"frequency_cm-1": 381, "symmetry": "Bg", "relative_intensity": null, "raman_active": true, "kinetic_energy": "O 84%, Ti 15%", "motion": "stretches Ti–O"}, {"frequency_cm-1": 411, "symmetry": "Bg", "relative_intensity": null, "raman_active": true, "kinetic_energy": "O 96%", "motion": "stretches Ti–O"}, {"frequency_cm-1": 417, "symmetry": "Ag", "relative_intensity": null, "raman_active": true, "kinetic_energy": "O 99%"}, {"frequency_cm-1": 435, "symmetry": "Ag", "relative_intensity": null, "raman_active": true, "kinetic_energy": "O 68%, Ti 31%", "motion": "stretches Ti–O"}, {"frequency_cm-1": 443, "symmetry": "Bu (⊥ b)", "relative_intensity": 4, "raman_active": false, "kinetic_energy": "O 51%, Ti 47%"}, {"frequency_cm-1": 445, "symmetry": "Au (∥ b)", "relative_intensity": 12, "raman_active": false, "kinetic_energy": "O 99%", "motion": "stretches Ti–O"}, {"frequency_cm-1": 453, "symmetry": "Bg", "relative_intensity": null, "raman_active": true, "kinetic_energy": "O 93%", "motion": "stretches Ti–O"}, {"frequency_cm-1": 467, "symmetry": "Bu (⊥ b)", "relative_intensity": 5, "raman_active": false, "kinetic_energy": "O 92%"}, {"frequency_cm-1": 477, "symmetry": "Ag", "relative_intensity": null, "raman_active": true, "kinetic_energy": "O 54%, Ti 43%"}, {"frequency_cm-1": 534, "symmetry": "Ag", "relative_intensity": null, "raman_active": true, "kinetic_energy": "O 96%", "motion": "stretches Zn–O and Ti–O"}, {"frequency_cm-1": 536, "symmetry": "Au (∥ b)", "relative_intensity": 5, "raman_active": false, "kinetic_energy": "O 88%", "motion": "stretches Ti–O and Zn–O"}, {"frequency_cm-1": 542, "symmetry": "Bu (⊥ b)", "relative_intensity": 41, "raman_active": false, "kinetic_energy": "O 63%, Ti 36%", "motion": "stretches Ti–O"}, {"frequency_cm-1": 584, "symmetry": "Ag", "relative_intensity": null, "raman_active": true, "kinetic_energy": "O 83%, Ti 17%", "motion": "stretches Ti–O"}, {"frequency_cm-1": 584, "symmetry": "Bg", "relative_intensity": null, "raman_active": true, "kinetic_energy": "O 94%", "motion": "stretches Ti–O and Zn–O"}, {"frequency_cm-1": 593, "symmetry": "Bu (⊥ b)", "relative_intensity": 16, "raman_active": false, "kinetic_energy": "O 69%, Ti 31%", "motion": "stretches Ti–O"}, {"frequency_cm-1": 650, "symmetry": "Au (∥ b)", "relative_intensity": 3, "raman_active": false, "kinetic_energy": "O 96%", "motion": "stretches Ti–O"}, {"frequency_cm-1": 668, "symmetry": "Bu (⊥ b)", "relative_intensity": 3, "raman_active": false, "kinetic_energy": "O 92%", "motion": "stretches Ti–O and Zn–O"}, {"frequency_cm-1": 684, "symmetry": "Ag", "relative_intensity": null, "raman_active": true, "kinetic_energy": "O 100%", "motion": "stretches Ti–O"}, {"frequency_cm-1": 716, "symmetry": "Ag", "relative_intensity": null, "raman_active": true, "kinetic_energy": "O 97%", "motion": "stretches Zn–O and Ti–O"}]}, "structure": {"cell": {"a": 11.448, "b": 5.997, "c": 5.074, "beta": 124.07}, "sites": [["Zn", "4i", 0.3157, 0, 0.7854], ["Ti", "2a", 0, 0, 0], ["Ti", "4h", 0, 0.2661, 0.5], ["O", "4i", 0.1112, 0, 0.4728], ["O", "4i", 0.3898, 0, 0.5052], ["O", "8j", 0.1062, 0.2319, 0.9551]], "relaxed_in": "r²SCAN", "starting_structure": "a calculated one from the Materials Project"}, "ground_state": {"method": "r²SCAN", "program": "dft", "energy_above_hull_meV_per_atom": 47, "magnetic_order": "none"}, "notes_on_the_results": {"notes": ["The second strongest line, at 258 cm⁻¹, is 82% as strong as the strongest, so a small error could make them change places.", "The Born charges, as means over directions and each element's atoms, are 2.43 for Zn, 5.24 for Ti and −2.57 for O. A line's dipole needn't follow from the mean Born charges, since their principal values run from 2.84 to 7.40 for Ti and from −3.99 to −1.10 for O.", "The remaining notes are on the crystal's structure and ground state.", "The crystal's relaxation moved far from the starting structure.", "The crystal lies 47 meV per atom above another structure of this formula, one from the Materials Project in space group P4_332."]}, "run_times": {"this_property": ["r²SCAN DFPT Γ-point phonons, permittivity and Born charges with their ground state (13 atoms, 120 k-points, further k-points of its own for the field's response): 27 s on 16 vCPUs (AMD EPYC).", "r²SCAN DFPT Γ-point phonons with their ground state (13 atoms, 432 k-points): 57 s on 16 vCPUs (AMD EPYC).", "Together these used 22 vCPU-minutes."]}}